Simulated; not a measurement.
{"formula": "CdHf2TeO8", "space_group": "Cmmm", "property": "electric field gradients and quadrupole couplings", "method": {"name": "r²SCAN", "program": "dft", "known_error": "In our tests on 74 crystals, 83 quadrupole couplings of various elements lay typically 10% from the measured ones, and within 25% four times in five, though small ones can be far off."}, "notes": ["The gradients are for atoms at rest. Vzz is the tensor's principal value of largest size. A coupling is the size of eQVzz/h, for the isotope's tabulated quadrupole moment Q (Stone, IAEA, INDC(NDS)-0833, 2021). A site's number counts its element's sites in the structure's order.", "Spin–orbit coupling is left out, which can move the gradients at and beside Hf and Te. In our tests it moved some heavy elements' by next to nothing, and Bi's in Bi₂Se₃ by over half.", "The remaining notes are on the crystal's structure and ground state.", "The gap in r²SCAN is typically 20 to 30% too narrow, by our tests."], "values": {"sites": {"Cd": {"Vzz_1e21_V_per_m2": 13.3, "asymmetry": 0.72}, "Hf": {"Vzz_1e21_V_per_m2": 16.9, "asymmetry": 0.44, "isotope": "177Hf", "quadrupole_coupling_size_MHz": 1379, "highest_NQR_line_MHz": 290}, "Te": {"Vzz_1e21_V_per_m2": 6.33, "asymmetry": 0.43}, "O1": {"Vzz_1e21_V_per_m2": 1.52, "asymmetry": 0.43, "Vzz_axis": "along b (towards a neighbouring Cd)", "isotope": "17O", "quadrupole_coupling_size_MHz": 0.938, "highest_NQR_line_MHz": 0.272}, "O2": {"Vzz_1e21_V_per_m2": 11.8, "asymmetry": 0.56, "Vzz_axis": "along b (towards a neighbouring Te)", "isotope": "17O", "quadrupole_coupling_size_MHz": 7.29, "highest_NQR_line_MHz": 2.07}, "O3": {"Vzz_1e21_V_per_m2": 11.5, "asymmetry": 0.37, "Vzz_axis": "towards a neighbouring Te", "isotope": "17O", "quadrupole_coupling_size_MHz": 7.12, "highest_NQR_line_MHz": 2.08}}}, "structure": {"cell": {"a": 6.74, "b": 6.799, "c": 6.548}, "sites": [["Cd", "2a", 0, 0, 0], ["Hf", "4l", 0, 0.5, 0.2444], ["Te", "2d", 0, 0, 0.5], ["O", "4i", 0, 0.3177, 0], ["O", "4j", 0, 0.2884, 0.5], ["O", "8o", 0.1962, 0, 0.2887]], "relaxed_in": "r²SCAN", "starting_structure": "a calculated one from the Alexandria database"}, "ground_state": {"method": "r²SCAN", "program": "dft", "energy_above_hull_meV_per_atom": 34, "magnetic_order": "none"}, "notes_on_the_results": {"notes": ["By Löwdin's projections, O1's p orbital along the axis of Vzz holds 1.67 electrons, and the two across it 1.70 each on average; O2's p orbital along the axis of Vzz holds 1.50 electrons, and the two across it 1.79 each on average; O3's p orbital along the axis of Vzz holds 1.50 electrons, and the two across it 1.80 each on average. These counts move charge from anions to cations, so they compare only between sites with like neighbours, and to about 0.03 electron. In our tests such counts followed large changes of a gradient, but not always those of about 10%."]}, "run_times": {"this_property": ["r²SCAN single point with electric field gradients (12 atoms, 256 k-points): 26 s on 4 vCPUs (Intel Xeon).", "r²SCAN single point (12 atoms, 256 k-points): 36 s on 4 vCPUs (Intel Xeon).", "Together these used 4.1 vCPU-minutes."]}}